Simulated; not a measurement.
{"step": "Al(EtCp)Cl* → AlCl* + (EtCp)*", "abbreviations": {"EtCp": "ethylcyclopentadienyl, C7H9"}, "face": "RuAl(100)", "about": "Part of a network of reactions for the thermal atomic layer deposition of RuAl on itself. The slab was cut from the crystal at rev-vdW-DF2's lattice (a = 2.993 Å), and is 8.8 Å thick, with its lowest 57% of atoms held and Al outermost. In rev-vdW-DF2 it had the lowest surface energy of 8 endings of 5 low-index faces that aren't polar, each in its smallest cell, at chemical potentials midway between those of the film's equilibria with its two neighbouring solids. In rev-vdW-DF2's tests of this slab with Cl, CO and an adatom, a finer k-mesh than the energies' moved an energy of adsorption by up to 0.02 eV (0.9%), a wider cell (where the site was the same) by 0.02 eV (0.9%), and more held layers by 0.02 eV (1.2%), where the percentages are of those energies' mean size.", "method": "Plane-wave PAW DFT in our DFT code. rev-vdW-DF2 made the structures and vibrations, from starts that learned potentials proposed, and r²SCAN+rVV10, optB88-vdW and RPBE are single points on those structures. optB88-vdW is close kin to rev-vdW-DF2, so their agreement shows little, and RPBE has no dispersion, so it binds large fragments too weakly. A star marks what is adsorbed. Each fragment is alone in its cell on a clean face, where a film that grows is crowded and rough. Energies are electronic, with no zero-point energy unless they say so. The slab is Al48Ru36, with its lowest 48 atoms held, in a cell of 1.07 nm² by 27.5 Å, with a dipole correction. Its k-mesh is 2×2 shifted for structures and 3×3 for energies, which are extrapolated from a Gaussian smearing of 0.2 eV. Each energy had a search for lower electronic states. rev-vdW-DF2's also tested for a magnet, and the other methods have spin only where it found one. Wavenumbers are with the slab held still, so by the reduced mass the stretch of a bond to one of its atoms is too low, by up to about half where that atom is much the lighter. Reactants and products are each at their lowest found, and apart, from runs that aren't among those timed here. Atoms count as bonded within 1.22 times the sum of their covalent radii plus 0.1 Å, and hollows of different stacking aren't told apart.", "search": "The learned potential PET-MAD began 32 scans, and refined the lowest, which it also tried at 24 other places. Another learned potential climbed from 32 copies of the lowest tops. DFT tried 4 of the lowest paths, and a lower one may exist. Moves between sites and conformers are taken to be faster than the step. One calculator jumped between all these structures, which is the likely cause of any warning on its trajectory's energy.", "known_errors": ["Against 15 barriers of small molecules on Ru, Rh, Ir and NiAl, derived from measurements (three are those of functionals that match molecular beams, one of them RPBE), the mean absolute error was 0.41 eV (46% of the mean size) in rev-vdW-DF2, 0.50 (55%) in r²SCAN+rVV10, 0.35 (39%) in optB88-vdW and 0.16 (18%) in RPBE. On average rev-vdW-DF2 put the 7 from the gas 0.56 eV (77%) too low, the 5 splittings on the surface 0.29 eV (31%) too low and the 3 recombinations 0.28 eV (22%) too high. In rev-vdW-DF2, 29 differences between them of over 0.2 eV (0.87 on average) were 58% off, and 86% had the right sign. So rev-vdW-DF2 missed our pass mark (0.2 eV and 25%, with differences under 50% off and 85% right in sign). RPBE met it. Trends between faces are barely tested. No measured case had a halogen, a precursor or a large ligand, or was on Mo or a silicide.", "In all 26 whole reactions that were checked against tabulated enthalpies (of metal halides, carbonyls and RuO₄), all four methods put the way from the gaseous precursor to the film too far uphill, by a mean 1.6 to 1.9 eV a molecule (47% to 57% of the mean size). Their spread doesn't show this error, and how it's shared among the steps is unknown.", "A random 162 steps were searched again on PET-MAD alone, about three times as hard and from another seed. In rev-vdW-DF2 its top was over 0.1 eV lower (about 14% of a typical barrier) in 24, and that much higher in 11. Only 10 of the lower ones were converged saddles that lead to the products, and those were at most 0.5 eV lower.", "As a test of the program alone, VASP made r²SCAN+rVV10 single points on the same structures for 1099 steps of smaller fragments without spin. Its barriers differed from our DFT code's by a mean 0.004 eV (0.6% of their mean size), and by at most 0.03."], "outcome": "On the lowest proposed path DFT found no saddle, and its products relaxed straight back to the reactants. The path may rise further, so the barrier is a lower bound for it. The top is no stationary point: DFT relaxed it with its reacting coordinates held where PET-MAD's path was highest, and with springs on any other bond within the adsorbate that was about to part.", "top_above_the_reactants_eV": {"rev-vdW-DF2": 0.28, "r²SCAN+rVV10": 0.66, "optB88-vdW": 0.3, "RPBE": 0.45, "range": "0.38 eV, 90% of their mean size (0.38 eV without RPBE)"}, "reaction_energy_eV": {"rev-vdW-DF2": 0.14, "r²SCAN+rVV10": 0.52, "optB88-vdW": 0.15, "RPBE": 0.11, "range": "0.41 eV, 178% of their mean size (0.38 eV without RPBE)", "signs": "agree"}, "rates": {"about": "By transition-state theory, at kT/h over the highest in free energy of the top and the two sides, with no tunnelling, diffusion or count of equivalent paths. Where two fragments meet, a constant is per site, and is to be multiplied by both coverages. The adsorbate's atoms vibrate harmonically on a rigid slab, with imaginary modes and those under 50 cm⁻¹ raised to that, which understates the entropy of what is loosely bound.", "°C": [200, 300, 400], "forward": {"rev-vdW-DF2_zero_point_change_to_the_top_eV": -0.08, "rev-vdW-DF2_prefactor_over_the_top_at_300_°C_per_s": "1.1e+12", "log10_rate_constant_per_s": {"rev-vdW-DF2": [9.9, 10.3, 10.6], "r²SCAN+rVV10": [5.9, 7.0, 7.8], "optB88-vdW": [9.7, 10.2, 10.4], "RPBE": [8.1, 8.8, 9.3], "range": [4.0, 3.3, 2.8], "range_without_RPBE": [4.0, 3.3, 2.8]}}, "backward": {"rev-vdW-DF2_zero_point_change_to_the_top_eV": -0.04, "rev-vdW-DF2_prefactor_over_the_top_at_300_°C_per_s": "1.9e+11", "log10_rate_constant_per_s": {"rev-vdW-DF2": [10.2, 10.4, 10.5], "r²SCAN+rVV10": [10.3, 10.5, 10.6], "optB88-vdW": [10.1, 10.3, 10.4], "RPBE": [8.1, 8.6, 9.0], "range": [2.2, 1.9, 1.6], "range_without_RPBE": [0.2, 0.2, 0.2]}}}, "in_rev-vdW-DF2": {"apart": {"Al(EtCp)Cl*": "Al to 4 Al and 1 Ru; Cl to 1 Al", "AlCl*": "Al to 2 Al; Cl to 1 Al", "(EtCp)*": "C to 1 Al"}, "along_the_path": {"before": {"eV_against_the_top_on_the_structures_mesh": -0.13, "parting_Al1–C12_Å": 2.26, "bonded": "Al to 2 Al; C to 1 Al (×3); Cl to 1 Al"}, "top": {"eV_against_the_top_on_the_structures_mesh": 0.0, "parting_Al1–C12_Å": 2.8, "bonded": "Al to 4 Al and 1 Ru; C to 1 Al (×3); Cl to 1 Al"}}, "at_the_top": {"bonds_to_the_slab_Å": {"Al1–Al(s)": [2.57, 2.65, 2.98, 3.03], "Al1–Ru(s)": [2.85], "C10–Al(s)": [2.13], "C12–Al(s)": [2.12], "C14–Al(s)": [2.09], "Cl18–Al(s)": [2.42]}, "own_bonds_Å": {"C2–C6": 1.54, "C6–C9": 1.5, "C9–C10": 1.47, "C10–C12": 1.56, "C12–C14": 1.57, "C9–C16": 1.38, "C14–C16": 1.49, "Al1–Cl18": 2.37}, "bader_charge_e": -2.27, "bader_charges_e": {"Al1": 0.59, "C2": 0.04, "C6": 0.05, "C9": -0.08, "C10": -0.51, "C12": -0.62, "C14": -0.54, "C16": -0.23, "Cl18": -0.9}, "work_function_eV": {"clean": 3.36, "with_it": 3.82}, "d_band_centre_of_the_bonded_atoms_when_clean_eV": -1.24, "largest_move_of_a_slab_atom_Å": 0.22, "wavenumbers_cm-1": "50 54 75 79 88 115 131 164 170 177 192 215 265 325 338 375 456 522 575 618 665 744 768 786 840 870 894 942 957 983 1020 1025 1043 1104 1160 1187 1210 1226 1282 1315 1358 1421 1443 1452 1493 2833 2880 2928 2937 2950 2966 3016 3018 3056", "structure_Å": "Al1 0.00 0.00 1.77; C2 -5.12 -3.47 4.57; H3 -4.07 -3.79 4.64; H4 -5.25 -2.58 5.20; H5 -5.75 -4.28 4.97; C6 -5.52 -3.17 3.11; H7 -5.41 -4.09 2.51; H8 -6.58 -2.88 3.07; C9 -4.66 -2.07 2.54; C10 -3.27 -2.26 2.12; H11 -2.70 -3.01 2.69; C12 -2.65 -0.84 2.10; H13 -2.09 -0.68 3.05; C14 -3.88 0.13 2.07; H15 -3.77 0.99 2.76; C16 -5.03 -0.75 2.42; H17 -6.01 -0.37 2.75; Cl18 0.65 -2.14 2.55; Ru(s) 0.28 -0.26 -1.05; Al(s) -1.95 -0.71 0.11; Al(s) 0.72 -2.39 0.15; Al(s) -0.13 1.95 0.10; Al(s) 2.45 0.21 0.00; Al(s) -3.40 -3.08 0.16; Al(s) -4.21 0.94 0.17"}}, "run_times": ["a search for a fragment's poses with the learned potential PET-MAD (102 atoms): 893 s on 16 vCPUs (AMD EPYC).", "a search for a step's saddles with the learned potential PET-MAD (102 atoms): 1,855 s on 16 vCPUs (AMD EPYC).", "rev-vdW-DF2 search for a saddle and its ends in our DFT code, with the learned potential PET-MAD choosing the steps, 2 runs (102 atoms): 250 to 1,433 s each on 16 vCPUs (AMD EPYC).", "rev-vdW-DF2 relaxation of a slab in our DFT code (84 atoms): 28 s on 16 vCPUs (AMD EPYC).", "rev-vdW-DF2 single point on a slab in our DFT code, with a search for lower electronic states, 3 runs (84 to 102 atoms): 16 to 400 s each on 16 vCPUs (AMD EPYC).", "r²SCAN+rVV10 single point on a slab in our DFT code, with a search for lower electronic states, 2 runs (84 to 102 atoms): 105 to 157 s each on 16 vCPUs (AMD EPYC).", "optB88-vdW single point on a slab in our DFT code, with a search for lower electronic states, 2 runs (84 to 102 atoms): 30 to 86 s each on 16 vCPUs (AMD EPYC).", "RPBE single point on a slab in our DFT code, with a search for lower electronic states, 2 runs (84 to 102 atoms): 25 to 59 s each on 16 vCPUs (AMD EPYC).", "searches for saddles and their ends with a learned potential, and not DFT (102 atoms): 22 s on one shared H100.", "rev-vdW-DF2 force constants of an adsorbate by finite differences in our DFT code, 3 runs (102 atoms): 660 to 869 s each on 16 vCPUs (AMD EPYC)."]}